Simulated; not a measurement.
{"formula": "Tl2InPaCl8", "space_group": "P2/m", "property": "band gap", "method": {"name": "HSE06, without phonons or spin–orbit coupling, but for the values that name the coupling", "program": "dft", "known_error": "In our three tests on gaps that end in an empty f level, HSE06 without spin–orbit coupling lay 0 to 1.1 eV above the measured optical gap."}, "notes": ["The change that spin–orbit coupling makes to the gap is from HSE06 made self-consistent with it.", "In our tests on five halides of Tl or Pb, HSE06's gap with the coupling was 0.4 to 1.0 eV narrower than the measured one.", "Coordinates of k are in the reciprocal axes of the conventional cell.", "The remaining notes are on the crystal's structure and ground state.", "Few compounds of Pa have been made, so a missing competing phase is likelier than usual."], "caution": "The crystal's structure or ground state is in some doubt; see the notes after the results.", "structure": {"cell": {"a": 7.411, "b": 9.556, "c": 5.759, "beta": 106.54}, "sites": [["Tl", "2i", 0, 0.2247, 0], ["In", "1g", 0.5, 0, 0.5], ["Pa", "1h", 0.5, 0.5, 0.5], ["Cl", "2m", 0.2542, 0, -0.0334], ["Cl", "2n", 0.2904, 0.5, 0.0676], ["Cl", "4o", 0.2854, 0.3015, 0.5678]], "relaxed_in": "r²SCAN+rVV10", "starting_structure": "a calculated one from the Alexandria database"}, "values": {"band_gap_eV": 1.97, "gap_type": "direct", "valence_top_at": "zone-boundary point k = (0.5, 0.5, −0.5)", "conduction_bottom_at": "zone-boundary point k = (0.5, 0.5, −0.5)", "least_direct_gap_eV": 1.97, "band_gap_with_spin_orbit_eV": 1.82, "gap_type_with_spin_orbit": "indirect, but nearly direct", "least_direct_gap_with_spin_orbit_eV": 1.84}, "ground_state": {"method": "r²SCAN+rVV10", "program": "dft", "energy_above_hull_meV_per_atom": 100, "band_gap_eV": 0.95, "band_gap_with_spin_orbit_eV": 0.84, "magnetic_order": "none"}, "notes_on_the_results": {"notes": ["The conduction bands are as low at the zone-boundary point k = (0.5, 0, −0.5), to within 0.01 eV.", "The coupling changes the ground state's gap by at most a third, and on average narrows its direct gaps by under a third of the least one, so the bands are taken not to be inverted by it.", "The remaining notes are on the crystal's structure and ground state.", "The crystal's relaxation moved far from the starting structure."]}, "run_times": {"this_property": ["HSE06 single point with band energies (12 atoms, 40 k-points, bands at 4 k-points): 67 s on 32 vCPUs (AMD EPYC).", "HSE06 single point with band energies, 2 runs (12 atoms): 74 s (12 k-points, bands at 6 k-points) and 1.7 min (24 k-points, bands at 4 k-points) on 16 vCPUs (AMD EPYC).", "HSE06+SOC single point with band energies (12 atoms, 24 k-points, bands at 3 k-points): 8.1 min on 32 vCPUs (AMD EPYC).", "Together these used 5.7 vCPU-hours."]}}